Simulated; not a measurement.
{"formula": "Gd3ScO", "space_group": "Pm-3m", "property": "optical response and colour of a metal", "method": {"name": "r²SCAN", "program": "dft", "known_error": "In our tests on 21 metals, its reflectance near 633 nm missed the measured one by 4 percentage points in the median, but by 19 to 28 in copper, TiN and AuAl₂, and in an earlier test by 38 in VN."}, "notes": ["The spectrum is that of independent particles, without local fields or spin–orbit coupling. The free electrons' damping isn't calculated, but taken as 0.1 eV. The transitions between bands are smeared by 0.1 eV, and their lifetimes, which would smooth peaks and dips, are left out.", "A reflectance is a flat surface's at normal incidence, and the colour is that of its mirror reflection in daylight. They and ε are means over polarisations. The film is free-standing and has that mean ε, and the sunlight is AM1.5G. The sphere is far smaller than the wavelength, and a value for a range is a mean over photon energy.", "The lowest plasmon is taken as the first energy at which ε₁ rises through zero with an ε₂ under 2, or under 5 if that zero is sharp. The strongest peak of energy loss can lie far higher. Over 8 eV ε₁ often grazes zero, so the plasmon can be many eV wide, and another zero could have counted. Its energy hasn't been tested against measurement.", "The remaining notes are on the crystal's structure and ground state.", "r²SCAN can give a metal moments that are too large, or that the real one lacks, and can choose the wrong order."], "caution": "Some of these results are doubtful; see the notes after them.", "structure": {"cell": {"a": 4.921}, "sites": [["Gd", "3c", 0, 0.5, 0.5], ["Sc", "1a", 0, 0, 0], ["O", "1b", 0.5, 0.5, 0.5]], "relaxed_in": "r²SCAN", "starting_structure": "a calculated one from the Alexandria database"}, "values": {"unscreened_plasma_energy_of_free_electrons_eV": 2.46, "polarisation_of_plasmon_and_onset": "in the direction in which the crystal conducts best", "lowest_plasmon_eV": 12.55, "interband_onset_eV": null, "reflectance_percent": {"450 nm": 49, "550 nm": 54, "633 nm": 57, "650 nm": 57}, "permittivity_at_633_nm": {"ε1": -4.3, "ε2": 17}, "interband_ε2": {"0.5 eV": 62, "0.75 eV": 34, "1 eV": 26, "1.25 eV": 25, "1.5 eV": 22, "2 eV": 16, "3 eV": 9.0, "5 eV": 4.0}, "plasmonic_quality_−ε1/ε2_at_633_nm": 0.25, "colour_CIELAB": {"L*": 78, "a*": 1, "b*": 4, "C*": 4}, "sunlight_absorbed_by_an_opaque_piece_percent": 44, "daylight_through_a_10_nm_film_percent": 30, "width_of_hyperbolic_range_eV": null, "absorption_of_a_small_sphere_in_water_um2_per_um3": {"400 to 700 nm": 23, "700 to 1350 nm": 6.2}, "mean_interband_ε2_from_800_to_2500_nm": 30}, "ground_state": {"method": "r²SCAN", "program": "dft", "energy_above_hull_meV_per_atom": 116, "magnetic_order": "antiferromagnetic"}, "notes_on_the_results": {"notes": ["The free electrons' plasma energy is 2.46 eV (2.6 along a, 2.6 along b and 2.1 along c). The plasmon is given for light polarised in the direction in which the crystal conducts best. That polarisation's ε₁ first rises through zero at 1.02 eV, but with an ε₂ of 25 that is too damped to count as a plasmon. The lowest zero that is sharp, or has little loss, is the plasmon at 12.55 eV.", "Up to 8 eV, the mean ε₂ of the transitions between bands has a local peak of 4.2 at 6.4 eV. For light polarised in the direction in which the crystal conducts best, the ε₂ of the transitions between bands is already over 1 at 0.3 eV, the lowest energy that is looked at, so no onset is given. A clear window, in which it stays under 1 just above the plasmon, is looked for only where the plasmon lies under 5 eV.", "At 633 nm, depending on the polarisation, the reflectance runs from 55 to 58%, a contrast of 2 points by the unrounded values.", "The absorption of a small sphere of it in water has no strong, clear peak between 0.5 and 5 eV, but rises to 82 μm² per μm³ by 5 eV. The sphere's plasmon needs ε₁ near −3.5 and a small ε₂.", "From 6.38 eV to 6.62 eV, ε₁ is negative for one polarisation and positive for another, and that is the widest of several such stretches. But to count as hyperbolic it has to be larger in size than ε₂ in both, and no such range is 0.05 eV wide. Within that stretch it comes nearest at 6.45 eV, where ε is −0.29 + 4.4i along c and 0.26 + 4.1i along b.", "These are the figures of the magnetic order that is given, and can change much with that order. The plasma energy and colour can be far off if the moments are false. Its magnetic order, with its orbitals, has less symmetry than the structure, and so adds to any difference between polarisations. Domains, or warmth, would average that part out. r²SCAN misplaces the f levels of Gd, so the transitions from or to them are unreliable.", "The order of its spins splits polarisations that the structure makes alike, so its contrast between polarisations and any hyperbolic range may owe something to that order, and aren't given as values.", "The remaining notes are on the crystal's structure and ground state.", "In its magnetic order, a distortion strains the crystal by up to 0.6% and shifts atoms by up to 0.06 Å, which is averaged out in the structure that is given."]}, "run_times": {"this_property": ["r²SCAN single point with independent-particle optics (10 atoms, 432 k-points, 149 empty bands, spin-polarised): 43 min on 16 vCPUs (AMD EPYC)."]}}